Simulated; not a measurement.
{"formula": "Ba3MgIr2O9", "space_group": "P-3m1", "property": "lattice thermal conductivity", "of": {"temperature_K": 300}, "method": {"name": "the phonons' Boltzmann equation with three-phonon, four-phonon and isotope scattering but none by electrons or spins, and wave-like tunnelling between branches, on forces from r²SCAN", "program": "The DFT code, phono3py 4.13 and FourPhonon 1.3, with our own scripts for the force constants", "known_error": "In our test on six metals, against the lattice's part in published calculations that have the electrons' scattering, three came within 15% and three were about 2 to 4 times too high, and four carbides and nitrides that we checked for their high values were 4 to 9 times too high."}, "notes": ["The crystal is taken as perfectly ordered, and any mixing of its elements on one kind of site, as in a solid solution, would usually lower the conductivity, and greatly if their masses differ widely.", "The conductivity is a mean over directions, for the perfect lattice as it is at 0 K, whether or not that survives to this temperature.", "The force constants were fitted to the forces in 44 randomly displaced supercells, without the long-range forces of Born charges, which need a gap.", "The forces are those of the antiferromagnetic state that was calculated, at 0 K. Heat that the spins carry is left out, and so is their scattering of phonons. That scattering would lower the lattice's part, above all where the spins are disordered.", "In r²SCAN the crystal has no gap, or one of under 0.1 eV. Heat that electrons carry, which is most of a good metal's, is left out, and so is their scattering of phonons. In our test, InAs, InSb and black phosphorus, whose calculated gaps are under 0.1 eV, came within 13% of their measured conductivities. Cu, TiC and θ-TaN came within 15% of the lattice's part in published calculations that have that scattering, but W was 4 times as high. Al was about 2 to 3.5 times as high as published even without it. TiN, HfN, TaC and NbC, which were checked for their high values, were 4 to 9 times as high as published lattice parts.", "The strongest bonds set the cubic forces' share, which says little of a loosely held atom.", "The carriers' medians are weighted by the heat that each mode carries, and that of the free path needn't be the product of the other two. These medians follow whichever modes still carry the heat, so more scattering can raise them.", "Branches are counted from the lowest at each wavevector.", "The phonons' mesh has 567 wavevectors, and a listed mode's share of the heat is that of all its equivalent wavevectors together. The modes nearest Γ also stand for the longer waves that the mesh misses, so their shares, and those of the lowest frequencies, depend on the mesh.", "Tunnelling between branches is in the conductivity, and is left out of the shares of the heat and of the medians.", "An element's sites are numbered in the order in which the structure lists them.", "The heat capacity and the diffusivity too are the vibrations' alone.", "The supercells' electrons are smeared by 0.2 eV, which weakens any anomaly that comes from the Fermi surface.", "Wavevectors q are in the reciprocal axes of the conventional cell.", "The values leave out spin–orbit coupling.", "The remaining notes are on the crystal's structure and ground state.", "Without a U, r²SCAN can turn an insulating oxide or halide with moments into a metal.", "The magnetic orders were compared without spin–orbit coupling, which is strong on Ir, and can change which is lowest.", "r²SCAN can give a metal moments that are too large, or that the real one lacks, and can choose the wrong order."], "caution": "The crystal's structure or ground state is in some doubt; see the notes after the results.", "values": {"conductivity_W_per_m_K": 6.3, "conductivity_by_axis_W_per_m_K": {"a": 6.6, "b": 6.6, "c": 5.7}, "isotopically_pure_conductivity_W_per_m_K": 6.3, "conductivity_in_100_nm_grains_W_per_m_K": 4.2, "conductivity_by_axis_within_one_100_nm_grain_W_per_m_K": {"a": 4.4, "b": 4.4, "c": 3.7}, "frequency_below_which_heat_is_carried_in_100_nm_grains_cm-1": {"50%": 78, "90%": 191}, "percent_of_heat_by_the_lowest_three_branches_in_100_nm_grains": 68, "lattice_thermal_diffusivity_mm2_per_s": 2.4, "isochoric_heat_capacity_MJ_per_m3_K": 2.59, "heat_carriers": {"median_free_path_nm": 48, "median_speed_km_per_s": 2.9, "median_lifetime_ps": 15, "percent_of_heat_capacity_that_carries_half_the_heat": 0.83}, "frequency_below_which_heat_is_carried_cm-1": {"50%": 65, "90%": 144}, "percent_of_heat_by_frequency_cm-1": {"0 to 25": 8, "25 to 50": 26, "50 to 75": 24, "75 to 100": 22, "100 to 125": 7, "125 to 150": 3, "150 to 175": 2, "175 to 200": 2, "200 to 225": 2, "over 225": 4}, "percent_of_heat_by_branch": {"1": 23, "2": 25, "3": 30, "4": 3, "5": 3, "6": 1, "7 to 45": 15}, "modes_that_carry_the_most_heat": [{"branch": 3, "at": "q = (1/9, 0, 0)", "equivalent_wavevectors": 6, "frequency_cm-1": 42, "speed_km_per_s": 5.4, "lifetime_ps": 38, "percent_of_heat": 7.5}, {"branch": 2, "at": "q = (1/9, 0, 0)", "equivalent_wavevectors": 6, "frequency_cm-1": 24, "speed_km_per_s": 3.2, "lifetime_ps": 52, "percent_of_heat": 3.5}, {"branch": 3, "at": "q = (1/9, 0, 1/7)", "equivalent_wavevectors": 6, "frequency_cm-1": 56, "speed_km_per_s": 5.2, "lifetime_ps": 20, "percent_of_heat": 3.1}, {"branch": 3, "at": "q = (0, 1/9, 1/7)", "equivalent_wavevectors": 6, "frequency_cm-1": 54, "speed_km_per_s": 5.0, "lifetime_ps": 22, "percent_of_heat": 3.1}, {"branch": 3, "at": "q = (1/9, 1/9, 1/7)", "equivalent_wavevectors": 12, "frequency_cm-1": 77, "speed_km_per_s": 4.5, "lifetime_ps": 15, "percent_of_heat": 3.0}, {"branch": 3, "at": "q = (0, 0, 1/7)", "equivalent_wavevectors": 2, "frequency_cm-1": 39, "speed_km_per_s": 5.5, "lifetime_ps": 39, "percent_of_heat": 2.6}, {"branch": 1, "at": "q = (1/9, 0, 0)", "equivalent_wavevectors": 6, "frequency_cm-1": 23, "speed_km_per_s": 3.0, "lifetime_ps": 38, "percent_of_heat": 2.4}, {"branch": 3, "at": "q = (1/9, 1/9, 0)", "equivalent_wavevectors": 6, "frequency_cm-1": 70, "speed_km_per_s": 4.8, "lifetime_ps": 18, "percent_of_heat": 2.1}], "heat_capacity_weighted_anharmonic_linewidth_percent_of_frequency": 2.1, "cubic_forces_at_classical_thermal_displacements_percent_of_harmonic": 16, "four_phonon_percent_of_heat_carrying_phonons_scattering": 5, "tunnelling_percent_of_conductivity": 4}, "structure": {"cell": {"a": 5.705, "c": 6.996}, "sites": [["Ba", "1a", 0, 0, 0], ["Ba", "2d", "1/3", "2/3", 0.3388], ["Mg", "1b", 0, 0, 0.5], ["Ir", "2d", "1/3", "2/3", 0.833], ["O", "3e", 0.5, 0, 0], ["O", "6i", 0.1726, 0.8274, 0.6748]], "relaxed_in": "r²SCAN", "starting_structure": "a calculated one from the Alexandria database"}, "ground_state": {"method": "r²SCAN", "program": "dft", "energy_above_hull_meV_per_atom": 9, "magnetic_order": "antiferromagnetic"}, "notes_on_the_results": {"notes": ["The conductivity would be 5% higher without four-phonon scattering, and unchanged in the relaxation-time approximation.", "Our own correction for the longest sound waves, which phono3py's mesh samples poorly, gives 13% of the conductivity.", "The grains' walls are taken to scatter every phonon. The conductivity in grains includes 0.26 W/(m K) of tunnelling, which was calculated again with the walls' scattering added to the modes' widths. The values by axis within one grain include tunnelling.", "Tunnelling isn't calculated again for the mean values without four-phonon scattering and with one isotope of each element, but is held at 0.26 W/(m K).", "By the fitted force constants, the lowest optical mode at Γ is 111 cm⁻¹, moving the atoms mostly along c, with 94% of its kinetic energy on Ba (79% on Ba1 and 14% on Ba2); and the lowest mode of the waves that double the cell, at A, is 62 cm⁻¹, moving the atoms mostly perpendicular to c, with 43% of its kinetic energy on Ir, 43% on Ba (30% on Ba1 and 13% on Ba2) and 14% on O. A mode can be low because its atoms are heavy, so these shares needn't show which atom is held most loosely.", "A separate calculation of its harmonic spectrum, by frozen waves, found no imaginary mode at its own wavevectors.", "The remaining notes are on the crystal's structure and ground state.", "The Ir ions lie on a symmetry axis and, by a rough count from the net moment, may have their d level partly filled, and no run started from a Jahn–Teller distortion that alternates from ion to ion. So r²SCAN could have missed a gap that needs such a distortion, or an order of the orbitals or charges.", "Spin–orbit coupling takes the ground state's density of states at the Fermi level from 0.17 to 0.23 per eV per atom.", "By the formula's charges, its Ir has four 5d electrons, and in an octahedron spin–orbit coupling usually leaves such an ion with no moment (J = 0). So the real crystal may well have no moments on Ir, and no order of them. In our tests K₂OsBr₆ and Ba₂YIrO₆ kept their moments even with the coupling, though both are really non-magnetic (Warzanowski et al., doi:10.1103/PhysRevB.108.125120, 2023; and Hammerath et al., arXiv:1707.06027, 2017)."]}, "run_times": {"this_property": ["Drawing of randomly displaced supercells: 3 s on 4 vCPUs (AMD EPYC).", "r²SCAN single point, 48 runs (spin-polarised): from 54 s (90 atoms, 18 k-points) to 8.8 min (150 atoms, 20 k-points) on 16 vCPUs, summing to 2.6 h.", "phono3py and FourPhonon, phonon Boltzmann transport with three-phonon scattering and randomly sampled four-phonon processes, after a fit of force constants to given forces (15 atoms, 567 three-phonon q-points): 6.4 min on 16 vCPUs (AMD EPYC).", "Together these used 43 vCPU-hours."]}}